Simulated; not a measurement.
{"formula": "Ba3Au3In8", "space_group": "C2/m", "property": "plasma frequency and Fermi velocity", "method": {"name": "r²SCAN", "program": "The DFT code and BoltzTraP2 26.3.1", "known_error": "In our tests on 28 metals, its plasma frequencies missed the measured ones by 13% in the median and were mostly too high, most of all in the magnets Fe and FeSn, at 1.7 and 2.6 times the measured."}, "notes": ["BoltzTraP2 interpolated the bands from 2984 irreducible k-points. The sums over the Fermi surface are at 300 K, without spin–orbit coupling. The plasma frequency is Drude's, unscreened. All electrons are taken to have one mean free path λ, which isn't calculated. Correlations that make electrons heavier are left out."], "structure": {"cell": {"a": 17.929, "b": 5.052, "c": 10.12, "beta": 123.86}, "sites": [["Ba", "2a", 0, 0, 0], ["Ba", "4i", 0.2879, 0, 0.2884], ["Au", "2c", 0, 0, 0.5], ["Au", "4i", 0.3491, 0, 0.998], ["In", "4i", 0.1386, 0, 0.4317], ["In", "4i", 0.1499, 0, 0.8672], ["In", "4i", 0.3443, 0, 0.7145], ["In", "4i", 0.4954, 0, 0.3228]], "relaxed_in": "r²SCAN", "starting_structure": "a calculated one from the Alexandria database"}, "values": {"plasma_frequency_eV": 3.03, "rms_fermi_velocity_1e5_m_per_s": 4.49, "resistivity_times_mean_free_path_1e-16_ohm_m2": 26.7, "lowest_plasma_frequency_eV": 2.4, "highest_plasma_frequency_eV": 3.88, "resistivity_times_mean_free_path_along_best_axis_1e-16_ohm_m2": 17.2, "resistivity_times_mean_free_path_along_worst_axis_1e-16_ohm_m2": 40.5}, "ground_state": {"method": "r²SCAN", "program": "dft", "energy_above_hull_meV_per_atom": 90, "magnetic_order": "none"}, "notes_on_the_results": {"notes": ["The plasma frequency is 3.88 eV along b, 2.60 at 10° from a and 2.40 at 10° from the normal to the ab plane, with a root mean square of 3.03. On their own k-mesh, these sums have 0.47 states per eV and atom at the Fermi level.", "The resistivity times λ is 17.2 × 10⁻¹⁶ Ω m² along b, 33.7 at 7° from a and 40.5 at 7° from the normal to the ab plane, with a harmonic mean of 26.7."]}, "run_times": {"this_property": ["r²SCAN single point with band energies, 11 runs (14 atoms, 135 k-points): from 10 s (bands at 64 k-points) to 71 s (bands at 320 k-points) on 16 vCPUs, summing to 8.2 min.", "BoltzTraP2, band interpolation and Boltzmann transport, 5 runs (14 atoms, 6 bands): from 2 s (64 irreducible k-points) to 37 s (2,984 irreducible k-points) on 4 vCPUs (Intel Xeon), summing to 53 s.", "Together these used 2.2 vCPU-hours."]}}